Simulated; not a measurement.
{"formula": "Ca4CePa3N8", "space_group": "R-3m", "property": "magnetic ground state among collinear orders", "method": {"name": "r²SCAN", "program": "dft", "known_error": "On compounds of Ce, Yb and the actinides in our tests, it told rightly whether a magnet has a net moment or is an antiferromagnet in 29 of 41, and gave moments to 30 of 43 that have no magnetic order. Its competing phases and elements may have used any of our builds. Put on one zero, their energies agreed within 0.13 meV per atom in nine of ten, but about one magnetic run in fifty ended in another state."}, "notes": ["The moments are spins alone, and a site's is that within a sphere whose radius is about 0.4 of its atom's shortest bond.", "The values with spin–orbit coupling rest on a further run, with no atom moved and the spins started along c. All the others leave it out. A small change in Ce's spin doesn't show that the coupling matters little.", "Few compounds of Pa have been made, so a missing competing phase is likelier than usual.", "r²SCAN leaves the 4f electron of trivalent Ce at the Fermi level, which can make an insulator a metal. A partly filled 4f shell has several states in r²SCAN, and a calculation can end in one that is up to 0.1 eV per atom above the lowest.", "DFT can miss strong correlation in the 5f bands of protactinium, so the real states at the Fermi level may be quite different.", "r²SCAN can give a metal moments that are too large, or that the real one lacks, and can choose the wrong order.", "The moment on Ce is the spin alone, without the orbital moment, which opposes the spin and is usually larger."], "caution": "Some of these results are doubtful; see the notes after them.", "structure": {"cell": {"a": 7.111, "c": 17.078}, "sites": [["Ca", "3a", 0, 0, 0], ["Ca", "9e", 0.5, 0, 0], ["Ce", "3b", 0, 0, 0.5], ["Pa", "9d", 0.5, 0, 0.5], ["N", "6c", 0, 0, 0.2395], ["N", "18h", 0.1578, 0.8422, 0.0939]], "relaxed_in": "r²SCAN", "starting_structure": "a calculated one from the Alexandria database"}, "values": {"magnetic_order": "antiferromagnetic", "kind_of_order_is_decided_in_this_method": true, "net_moment_μB_per_formula_unit": 0.0, "site_moments_μB": {"Ce": [0.69, -0.69], "Pa": [0.2, -0.2]}, "with_spin_orbit": {"sizes_of_spin_moments_μB": {"Ce": 0.68, "Pa": 0.18}}, "without_it_on_the_same_k_points": {"sizes_of_spin_moments_μB": {"Ce": 0.69, "Pa": 0.21}}, "list_of_orders": [{"order": "the ground state's order (spins opposed in all of the Pa–Pa pairs at 6.05 Å, all at 7.02 Å and all of the Ce–Ce pairs at 7.02 Å)", "energy_meV_per_magnetic_atom": -34}, {"order": "parallel spins", "energy_meV_per_magnetic_atom": 0}, {"order": "spins opposed in 2/3 of the Pa–Pa pairs at 7.02 Å and 2/3 of the Ce–Ce pairs at 7.02 Å (0.2 μB on only 1/3 of the Pa)", "energy_meV_per_magnetic_atom": 10.4}]}, "ground_state": {"method": "r²SCAN", "program": "dft", "energy_above_hull_meV_per_atom": 60}, "notes_on_the_results": {"notes": ["By their coarse meshes of k-points, the list's energies can be several meV off.", "Spins are opposed in all of the Ce–Ce pairs at 7.02 Å and in none at 7.11 Å. The spins form alternating (001) layers, 5.7 Å apart.", "This is the lowest state found from ten collinear starts. The list's distances and energies, per Ce, are from rougher runs with fewer k-points, on the structure relaxed from parallel spins. With the full k-points, and relaxed only where that promised a gain, this state lies 35 meV per Ce below parallel spins. Relaxing this order promised next to no gain, so its structure is the one to which the parallel start relaxed. The list leaves out further states, from +16.0 up."]}}